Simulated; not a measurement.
{"formula": "K2MnP2S6", "space_group": "P2_1/c", "property": "orbital make-up of the electronic states", "method": {"name": "r²SCAN+rVV10, with Löwdin's projections of the states", "program": "our DFT code", "known_error": "In our tests on 61 crystals, our DFT code and VASP agreed within 0.05 eV on a centre and 1 point on a share nine times in ten, but another choice of orbitals often changes a share by 10 to 60% of itself, and typically moves a centre by 0.1 eV, or by 0.3 for an early metal's d and 0.7 for a metal's p."}, "notes": ["Our DFT code projects the states on free atoms' orbitals, made orthogonal by Löwdin's method, and our own script averages over energy, so counts and shares are approximate.", "A shell's centre is the mean energy of the middle 80% of its filled states, over all its element's atoms, and its marks are the means around their 10% and 90% points. Its count includes its share of the bonds, so a formally empty shell has one too.", "Energies are from the valence-band top, and states are counted down to −12 eV, or −17 for K 3p, P 3p and S 3p. A shell may have gaps between its marks, so its centre is a mean and needn't be a level. Weight in a distant band can pull a mark far out, and the centre too.", "The shares of the highest filled and the lowest empty state are means over any states that are degenerate with them. Those within 0.3 eV can differ, since a flatter band nearby can outweigh that state.", "The rest of the states lies in shells that aren't named, such as most elements' outer s, or in no orbital, as between the atoms. Most metals' empty p shells aren't projected on, so their neighbours' counts and shares take in part of that weight.", "The remaining notes are on the crystal's structure and ground state.", "Without a U, the gap in r²SCAN+rVV10 of a compound with moments on an open d shell can be several times too narrow.", "r²SCAN+rVV10 can choose the wrong magnetic order, or give one to a crystal that really has none."], "structure": {"cell": {"a": 6.158, "b": 12.076, "c": 8.488, "beta": 122.85}, "sites": [["K", "4e", 0.309, 0.1869, 0.5302], ["Mn", "2a", 0, 0, 0], ["P", "4e", 0.3476, 0.5364, 0.3634], ["S", "4e", 0.0645, 0.0791, 0.7427], ["S", "4e", 0.2145, 0.6701, 0.4305], ["S", "4e", 0.459, 0.0656, 0.263]], "relaxed_in": "r²SCAN+rVV10", "starting_structure": "a calculated one from the Materials Project"}, "values": {"filled_shells": {"K 3p": {"electrons_per_atom": 6.0, "centre_eV": -13.43, "lower_mark_eV": -13.6, "upper_mark_eV": -13.1}, "Mn 3d": {"electrons_per_atom": 5.3, "centre_eV": -2.6, "lower_mark_eV": -3.8, "upper_mark_eV": -0.6}, "P 3p": {"electrons_per_atom": 2.9, "centre_eV": null, "lower_mark_eV": null, "upper_mark_eV": -3.2}, "S 3p": {"electrons_per_atom": 4.7, "centre_eV": -2.69, "lower_mark_eV": -6.1, "upper_mark_eV": -0.9}}, "shares_within_0.3_eV_of_the_valence_band_top_percent": {"S 3p": 66, "Mn 3d": 30, "P 3p": 1, "the rest": 4}, "shares_within_0.3_eV_of_the_conduction_band_bottom_percent": {"Mn 3d": 58, "S 3p": 15, "P 3p": 7, "the rest": 20}, "shares_of_the_highest_filled_state_percent": {"S 3p": 68, "Mn 3d": 29, "the rest": 3}, "shares_of_the_lowest_empty_state_percent": {"Mn 3d": 51, "S 3p": 16, "P 3p": 9, "the rest": 24}}, "ground_state": {"method": "r²SCAN+rVV10", "program": "our DFT code", "energy_above_hull_meV_per_atom": 0, "magnetic_order": "antiferromagnetic"}, "notes_on_the_results": {"notes": ["Part of P 3p lies far down, among the s bands, which pull its lower mark down to −13.5 eV, and can pull its centre too, which comes out at −7.60 eV, so neither is given as a value.", "The highest energy at which K 3p holds most of the states is −13.26 eV, with no empty range between that and the next filled states."]}, "run_times": {"this_property": ["Our DFT code, r²SCAN+rVV10 single point with density of states (44 atoms, 3×3×3 k-mesh, 210-point k-mesh for the density of states, spin-polarised): 5.0 min on 16 vCPUs (AMD EPYC)."]}}